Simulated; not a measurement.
{"formula": "Sr3CaMnTi3O12", "space_group": "Pma2", "property": "electric field gradients and quadrupole couplings", "method": {"name": "r²SCAN+U (U = 1.7 eV on Mn and 1.4 eV on Ti)", "program": "dft", "known_error": "In our tests on 74 crystals, none a known magnet or with a U, 83 quadrupole couplings lay typically 10% from the measured ones, but small ones can be far off, and in four salts with nearly degenerate d orbitals Fe's Mössbauer splittings were mostly 1.6 to 3 times too large."}, "notes": ["The gradients are for atoms at rest. Vzz is the tensor's principal value of largest size. A coupling is the size of eQVzz/h, for the isotope's tabulated quadrupole moment Q (Stone, IAEA, INDC(NDS)-0833, 2021). A site's number counts its element's sites in the structure's order.", "The gradients are those of the magnetic state, whose order, uneven filling of the orbitals or slight distortion can give a site a gradient or an asymmetry that the structure's symmetry forbids. Where it makes a site's atoms differ, the largest is given. An NQR line leaves out the hyperfine field of that order, which would split it.", "The remaining notes are on the crystal's structure and ground state.", "In our tests on oxides, the gap in r²SCAN with a U missed measured ones by 0.5 eV on average, and was about as often too wide as too narrow.", "r²SCAN+U can choose the wrong magnetic order, or give one to a crystal that really has none."], "structure": {"cell": {"a": 7.704, "b": 7.701, "c": 7.779}, "sites": [["Sr", "2c", 0.25, 0.2474, 0], ["Sr", "2c", 0.25, 0.2468, 0.492], ["Sr", "2c", 0.25, 0.7526, 0.4932], ["Ca", "2c", 0.25, 0.7546, 0.0024], ["Mn", "2a", 0, 0, 0.2454], ["Ti", "2a", 0, 0, 0.7498], ["Ti", "2b", 0, 0.5, 0.2451], ["Ti", "2b", 0, 0.5, 0.7489], ["O", "2a", 0, 0, 0.4916], ["O", "2a", 0, 0, 1.0009], ["O", "2b", 0, 0.5, 0.4952], ["O", "2b", 0, 0.5, 0.9968], ["O", "2c", 0.25, 0.5252, 0.24], ["O", "2c", 0.25, 0.4629, 0.7443], ["O", "2c", 0.25, 0.9695, 0.2389], ["O", "2c", 0.25, 1.0354, 0.7453], ["O", "4d", 0.0389, 0.751, 0.7541], ["O", "4d", -0.023, 0.7549, 0.2457]], "relaxed_in": "r²SCAN+U (U = 1.7 eV on Mn and 1.4 eV on Ti)", "starting_structure": "a calculated one from the Materials Project"}, "values": {"sites": {"Sr1": {"Vzz_1e21_V_per_m2": -2.39, "asymmetry": 0.23, "isotope": "87Sr", "quadrupole_coupling_size_MHz": 17.6, "highest_NQR_line_MHz": 2.93}, "Sr2": {"Vzz_1e21_V_per_m2": -2.44, "asymmetry": 0.38, "isotope": "87Sr", "quadrupole_coupling_size_MHz": 18.0, "highest_NQR_line_MHz": 2.97}, "Sr3": {"Vzz_1e21_V_per_m2": -2.88, "asymmetry": 0.29, "isotope": "87Sr", "quadrupole_coupling_size_MHz": 21.2, "highest_NQR_line_MHz": 3.52}, "Ca": {"Vzz_1e21_V_per_m2": -1.63, "asymmetry": 0.18, "isotope": "43Ca", "quadrupole_coupling_size_MHz": 1.61, "highest_NQR_line_MHz": 0.344}, "Mn": {"Vzz_1e21_V_per_m2": 3.31, "asymmetry": 0.31, "Vzz_axis": "along a (towards a neighbouring O)", "isotope": "55Mn", "quadrupole_coupling_size_MHz": 26.4, "highest_NQR_line_MHz": 7.78}, "Ti1": {"Vzz_1e21_V_per_m2": 3.69, "asymmetry": 0.22, "isotope": "49Ti", "quadrupole_coupling_size_MHz": 22.0, "highest_NQR_line_MHz": 4.7}, "Ti2": {"Vzz_1e21_V_per_m2": 3.33, "asymmetry": 0.02, "isotope": "49Ti", "quadrupole_coupling_size_MHz": 19.9, "highest_NQR_line_MHz": 4.26}, "Ti3": {"Vzz_1e21_V_per_m2": -0.57, "asymmetry": 0.36, "isotope": "49Ti", "quadrupole_coupling_size_MHz": 3.41, "highest_NQR_line_MHz": 0.722}, "O1": {"Vzz_1e21_V_per_m2": 7.87, "asymmetry": 0.02, "isotope": "17O", "quadrupole_coupling_size_MHz": 4.87, "highest_NQR_line_MHz": 1.46}, "O2": {"Vzz_1e21_V_per_m2": 7.42, "asymmetry": 0.16, "isotope": "17O", "quadrupole_coupling_size_MHz": 4.59, "highest_NQR_line_MHz": 1.37}, "O3": {"Vzz_1e21_V_per_m2": 1.81, "asymmetry": 0.34, "isotope": "17O", "quadrupole_coupling_size_MHz": 1.12, "highest_NQR_line_MHz": 0.329}, "O4": {"Vzz_1e21_V_per_m2": 1.63, "asymmetry": 0.42, "isotope": "17O", "quadrupole_coupling_size_MHz": 1.01, "highest_NQR_line_MHz": 0.293}, "O5": {"Vzz_1e21_V_per_m2": 1.62, "asymmetry": 0.66, "isotope": "17O", "quadrupole_coupling_size_MHz": 1.01, "highest_NQR_line_MHz": 0.281}, "O6": {"Vzz_1e21_V_per_m2": 2.06, "asymmetry": 0.06, "isotope": "17O", "quadrupole_coupling_size_MHz": 1.27, "highest_NQR_line_MHz": 0.382}, "O7": {"Vzz_1e21_V_per_m2": 12.3, "asymmetry": 0.12, "isotope": "17O", "quadrupole_coupling_size_MHz": 7.59, "highest_NQR_line_MHz": 2.27}, "O8": {"Vzz_1e21_V_per_m2": 2.08, "asymmetry": 0.53, "isotope": "17O", "quadrupole_coupling_size_MHz": 1.29, "highest_NQR_line_MHz": 0.367}, "O9": {"Vzz_1e21_V_per_m2": 1.82, "asymmetry": 0.51, "isotope": "17O", "quadrupole_coupling_size_MHz": 1.13, "highest_NQR_line_MHz": 0.323}, "O10": {"Vzz_1e21_V_per_m2": 7.6, "asymmetry": 0.08, "isotope": "17O", "quadrupole_coupling_size_MHz": 4.7, "highest_NQR_line_MHz": 1.41}}}, "ground_state": {"method": "r²SCAN+U", "program": "dft", "energy_above_hull_meV_per_atom": 18, "magnetic_order": "antiferromagnetic"}, "notes_on_the_results": {"notes": ["By Löwdin's projections, Mn's d orbitals hold 4.97 electrons, and dxy + dx²−y² − (dxz + dyz)/2 − dz² is +0.02, with z along the axis of Vzz. These counts move charge from anions to cations, so they compare only between sites with like neighbours, and to about 0.03 electron. A positive imbalance makes Vzz more positive, but uneven p orbitals, which aren't counted, often outweigh it."]}, "run_times": {"this_property": ["r²SCAN+U single point with electric field gradients (80 atoms, 48 k-points, spin-polarised): 3.0 min on 16 vCPUs (AMD EPYC).", "r²SCAN+U single point (80 atoms, 48 k-points, spin-polarised): 3.6 min on 16 vCPUs (AMD EPYC).", "Together these used 1.8 vCPU-hours."]}}